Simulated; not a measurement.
{"formula": "Ga2O3", "space_group": "C2/m", "property": "the gap and the moments in a hybrid functional", "method": {"name": "a hybrid functional, starting from the crystal as relaxed in r²SCAN", "program": "dft", "settings": {"hybrid": "r2SCAN0"}, "run_in": "r²SCAN0", "as_run": ["The DFT code calculated the crystal as relaxed in r²SCAN, with no atom moved, in r²SCAN0, which has 25% exact exchange at every range, with the rest of exchange and correlation from r²SCAN."], "in_general": "Bands and any moments are made self-consistent in the hybrid from the ground state's magnetic order, with atoms held and without spin–orbit coupling. The less a crystal screens, the more exact exchange it needs. In our tests against 125 nonmagnetic solids' measured gaps, HSE06 was mostly nearer where PBE0 gave under 5 eV, which averaged 0.5 too wide. PBE0 was nearer above. Beyond 6.5 eV both fell short. The DFT code gives the levels and the moments, and our own scripts find the band edges among them."}, "notes": ["The DFT code calculated the crystal as relaxed in r²SCAN, with no atom moved, in r²SCAN0, which has 25% exact exchange at every range, with the rest of exchange and correlation from r²SCAN."], "structure": {"cell": {"a": 12.257, "b": 3.039, "c": 5.808, "beta": 103.8}, "sites": [["Ga", "4i", 0.0905, 0, 0.2948], ["Ga", "4i", 0.3413, 0, 0.1855], ["O", "4i", 0.1642, 0, 0.6091], ["O", "4i", 0.1733, 0, 0.0635], ["O", "4i", 0.4963, 0, 0.7562]], "relaxed_in": "r²SCAN", "starting_structure": "a measured one from the Crystallography Open Database"}, "values": {"band_gap_by_r²SCAN0_in_eV": 5.36}, "notes_on_the_results": {"notes": ["Band gap (r²SCAN0): 5.36 eV, indirect, from a point near k = (1, 0.1, −0.5) to Γ. The least direct gap is 5.37 eV, at Γ. r²SCAN's own gap is 3.02 eV, and its least direct gap is 3.05 eV. Here k is in the reciprocal axes of the conventional cell."]}, "run_times": {"this_calculation": ["r²SCAN0 single point with band energies (10 atoms, 72 k-points, bands at 5 k-points): 88 s on 16 vCPUs (Intel Xeon)."]}}